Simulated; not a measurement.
{"material": "amorphous Hf₅₀Ti₅₀ oxide", "family": "amorphous high-κ oxides", "design": {"base": "Hf", "second": "Ti", "second_percent": 50, "third": null, "third_percent": 0, "fourth": null, "fourth_percent": 0, "nitrogen": 0}, "nominal_atomic_percent": {"Hf": 16.67, "O": 66.67, "Ti": 16.67}, "method": "One cell of this glass, which learned potentials quenched from the melt and DFT then relaxed. One cell's values scatter about the glass's. Springs kept the hot anions from pairing. So fast a quench leaves more disorder than a real glass has, and the composition may really crystallise or unmix. VASP then calculated the cells in r²SCAN+rVV10 at one k-point, without spin. A learned potential proposes how the ions follow a strain or a field, and directions in which it slides are pinned. That can leave one cell's modulus a fifth too high. The moduli are Voigt's averages, an upper bound. Neighbours are counted within 1.32 times the cation's usual distance to its three nearest anions, and their means are over the cations. The mean bond length averages each kind of bond's median. The formation energy is from the elements' crystals and molecules, with no correction. The electrons' responses are plain r²SCAN's. The spectrum is of independent electrons on a finer mesh, with the empty bands raised by HSE06's shift. Tauc's line is fitted where α is 30,000 to 200,000 per cm, and no gap is given where it ends well below the cells' lowest transitions. The index is at 633 nm, from ε∞ in a finite field, with that spectrum's dispersion.", "check_against_measurements": {"summary": "Against measurements on dense films and bulk glasses of oxides and oxynitrides, this method's mean error, and its root-mean-square error in a change, were: density 1% low and 5% (45 cases); Young's modulus 18% low and 21% (29 cases); index 1% high and 3% (34 cases); dielectric constant κ 3% low and 37% (76 cases); Tauc gap 13% low and 23% (31 cases, and 1 with no value). Over amorphous materials of all sorts, they were 1% high and 2% for 50 bond lengths, and 1% high and 13% for 53 coordination numbers. No formation energy or thermal conductivity was compared.", "properties": {"density": {"bar": "met", "least_change_taken_as_resolved": "12%"}, "Young's modulus": {"bar": "missed, with an error in a change of 21% (23% among films), against a bar of 11% and 64% for predicting no change", "least_change_taken_as_resolved": "26%"}, "refractive index": {"bar": "missed, with an error in a change of 4.1% among films, against a bar of 3.5% and 19% for predicting no change", "least_change_taken_as_resolved": "7%"}, "dielectric constant κ": {"bar": "missed, with an error in a change of 37% (45% among films), against a bar of 15% and 90% for predicting no change", "least_change_taken_as_resolved": "57%"}, "Tauc gap": {"bar": "missed, with an error in a change of 23%, against a bar of 9% and 39% for predicting no change", "least_change_taken_as_resolved": "26%"}, "mean bond length": {"bar": "missed, with an error in a change of 2.7% among films, against a bar of 2% and 22% for predicting no change", "least_change_taken_as_resolved": "4%"}, "mean coordination number": {"bar": "missed, with an error in a change of 13% (15% among films), against a bar of 10% and 69% for predicting no change", "least_change_taken_as_resolved": "17%"}}}, "atoms_in_the_cell": {"Hf": 17, "O": 68, "Ti": 17}, "density_g_per_cm3": 6.614, "youngs_modulus_gpa": 119.495, "mean_coordination": 5.971, "mean_bond_length_angstrom": 2.025, "formation_energy_ev_per_atom": -3.521, "static_dielectric_constant": 21.664, "refractive_index": 2.203, "tauc_gap_ev": 4.356, "bulk_modulus_gpa": 86.146, "shear_modulus_gpa": 47.089, "electronic_dielectric_constant": 4.643, "hse06_gap_between_levels_at_gamma_ev": 4.388, "failures": [], "structure_from_the_learned_potential": {"cubic_cell_side_angstrom": 10.798, "positions_angstrom": {"Hf": [[1.36, 6.875, 8.81], [9.203, 4.318, 1.447], [3.199, 0.79, 1.137], [2.916, 0.498, 6.08], [4.485, 5.69, 3.232], [3.57, 8.901, 3.373], [4.746, 3.281, 5.691], [0.608, 9.745, 2.358], [7.341, 3.738, 7.813], [8.537, 8.087, 1.438], [5.659, 6.556, 7.907], [2.455, 6.377, 5.799], [7.538, 6.556, 4.974], [4.418, 7.941, 0.067], [8.932, 1.093, 2.187], [9.058, 6.23, 9.603], [1.34, 6.514, 1.311]], "O": [[6.324, 3.678, 9.64], [8.45, 6.133, 0.827], [2.685, 9.5, 5.193], [3.784, 7.209, 4.476], [5.343, 8.46, 8.944], [6.273, 5.243, 4.032], [6.329, 2.592, 4.29], [5.397, 9.688, 3.568], [3.625, 7.258, 7.477], [0.228, 6.329, 10.431], [4.625, 10.409, 7.05], [7.408, 0.198, 3.132], [1.682, 2.629, 3.995], [0.385, 4.597, 1.895], [3.376, 4.017, 9.707], [5.016, 1.106, 2.439], [9.741, 2.282, 0.721], [10.727, 0.731, 3.116], [7.881, 4.465, 5.863], [1.217, 7.773, 6.843], [8.218, 7.685, 3.408], [9.343, 3.408, 7.85], [4.432, 9.903, 0.935], [6.26, 2.211, 7.008], [2.761, 5.346, 2.157], [2.076, 10.229, 7.659], [9.96, 9.507, 7.074], [8.821, 8.234, 9.975], [1.852, 5.253, 7.496], [4.951, 2.459, 0.521], [6.662, 8.694, 1.04], [8.94, 5.079, 3.424], [4.548, 7.378, 2.029], [5.42, 4.725, 1.522], [9.408, 6.851, 5.598], [7.624, 3.113, 2.123], [4.374, 1.309, 5.025], [0.475, 8.763, 9.258], [0.775, 2.993, 8.76], [3.038, 9.127, 9.68], [3.566, 4.828, 5.214], [2.072, 8.245, 2.135], [7.508, 5.786, 8.402], [2.52, 10.668, 2.822], [4.122, 3.509, 3.295], [9.477, 9.961, 1.54], [2.24, 2.543, 1.278], [0.137, 3.541, 5.777], [0.842, 0.643, 5.762], [10.364, 5.966, 8.08], [1.409, 10.5, 0.59], [2.692, 1.147, 9.778], [9.253, 4.243, 10.189], [5.481, 0.761, 9.207], [10.391, 0.44, 9.322], [9.161, 2.31, 4.051], [8.006, 1.976, 9.193], [5.22, 6.19, 10.007], [6.905, 10.763, 5.775], [2.659, 6.837, 10.536], [6.406, 7.398, 6.302], [7.73, 10.27, 8.33], [0.117, 8.948, 4.364], [7.213, 0.668, 0.719], [1.039, 6.288, 4.363], [3.26, 2.418, 7.068], [10.507, 7.603, 2.096], [5.453, 4.665, 7.137]], "Ti": [[10.265, 7.162, 4.095], [6.127, 10.273, 1.757], [2.613, 2.683, 8.825], [5.57, 2.913, 2.36], [0.673, 9.372, 6.141], [9.364, 9.695, 8.799], [7.956, 3.722, 4.204], [6.358, 0.365, 7.496], [3.844, 9.047, 8.05], [1.981, 3.682, 2.542], [6.407, 1.764, 10.245], [0.185, 1.968, 4.678], [0.165, 4.25, 7.383], [9.729, 2.447, 9.585], [4.957, 4.434, 10.571], [1.364, 10.324, 9.54], [6.023, 0.527, 4.365]]}}, "structure_relaxed_by_dft": {"cubic_cell_side_angstrom": 10.741, "positions_angstrom": {"Hf": [[1.38, 6.814, 8.753], [9.167, 4.292, 1.425], [3.18, 0.803, 1.126], [2.869, 0.495, 6.012], [4.471, 5.662, 3.242], [3.576, 8.873, 3.314], [4.7, 3.249, 5.642], [0.603, 9.677, 2.346], [7.294, 3.721, 7.774], [8.48, 8.048, 1.402], [5.612, 6.518, 7.874], [2.451, 6.387, 5.75], [7.475, 6.594, 4.949], [4.433, 7.933, 0.077], [8.902, 1.097, 2.156], [9.017, 6.179, 9.544], [1.352, 6.456, 1.294]], "O": [[6.253, 3.663, 9.589], [8.408, 6.092, 0.819], [2.627, 9.432, 5.145], [3.801, 7.203, 4.468], [5.337, 8.428, 8.892], [6.277, 5.225, 4.012], [6.341, 2.571, 4.286], [5.417, 9.627, 3.593], [3.573, 7.216, 7.479], [0.248, 6.211, 10.36], [4.598, 10.374, 6.993], [7.396, 0.209, 3.131], [1.732, 2.55, 4.048], [0.396, 4.556, 1.918], [3.31, 4.031, 9.666], [5.008, 1.095, 2.43], [9.72, 2.27, 0.697], [10.67, 0.708, 3.122], [7.867, 4.477, 5.841], [1.186, 7.721, 6.795], [8.123, 7.687, 3.372], [9.294, 3.342, 7.774], [4.37, 9.814, 1.061], [6.196, 2.203, 6.972], [2.78, 5.286, 2.135], [2.071, 10.18, 7.612], [9.859, 9.409, 7.032], [8.789, 8.174, 9.933], [1.849, 5.202, 7.428], [4.882, 2.435, 0.525], [6.6, 8.667, 0.983], [8.934, 5.121, 3.403], [4.543, 7.327, 2.029], [5.389, 4.677, 1.535], [9.359, 6.796, 5.55], [7.579, 3.122, 2.082], [4.368, 1.272, 4.984], [0.51, 8.694, 9.225], [0.746, 3.001, 8.713], [3.078, 9.161, 9.668], [3.533, 4.825, 5.17], [2.064, 8.184, 2.129], [7.458, 5.756, 8.348], [2.5, 10.631, 2.827], [4.146, 3.474, 3.349], [9.43, 9.908, 1.511], [2.214, 2.535, 1.336], [0.098, 3.552, 5.694], [0.778, 0.617, 5.764], [10.301, 5.945, 8.003], [1.402, 10.461, 0.591], [2.665, 1.178, 9.725], [9.141, 4.193, 10.11], [5.417, 0.737, 9.185], [10.336, 0.433, 9.251], [9.14, 2.358, 3.948], [7.925, 1.946, 9.109], [5.203, 6.159, 9.969], [6.941, 10.707, 5.789], [2.663, 6.834, 10.478], [6.341, 7.416, 6.288], [7.679, 10.199, 8.344], [0.086, 8.852, 4.31], [7.177, 0.679, 0.726], [1.057, 6.222, 4.283], [3.217, 2.406, 7.002], [10.442, 7.541, 2.044], [5.414, 4.647, 7.07]], "Ti": [[10.195, 7.022, 4.019], [6.112, 10.23, 1.789], [2.575, 2.698, 8.754], [5.574, 2.893, 2.363], [0.625, 9.299, 6.061], [9.317, 9.621, 8.754], [7.928, 3.765, 4.193], [6.332, 0.367, 7.487], [3.837, 9.03, 8.013], [1.968, 3.665, 2.606], [6.352, 1.761, 10.202], [0.172, 1.939, 4.649], [0.145, 4.251, 7.301], [9.672, 2.407, 9.496], [4.896, 4.42, 10.528], [1.38, 10.27, 9.485], [6.029, 0.515, 4.389]]}}, "run_times": ["melt and quench on the learned potential PET-MAD-S 1.6, 6 runs (102 atoms): 5,687 to 14,822 s each on 4 vCPUs (Intel Xeon).", "r²SCAN+rVV10 relaxation in VASP, 6 runs (102 atoms): 399 to 1,999 s each on 16 vCPUs (AMD EPYC, Intel Xeon).", "r²SCAN response to a field in VASP, 4 runs (102 atoms): 1,159 to 2,016 s each on 16 vCPUs (AMD EPYC, Intel Xeon).", "r²SCAN+rVV10 force constants in VASP, 4 runs (102 atoms): 757 to 1,000 s each on 16 vCPUs (AMD EPYC, Intel Xeon).", "r²SCAN+rVV10 elastic constants in VASP, 6 runs (102 atoms): 985 to 2,666 s each on 16 vCPUs (AMD EPYC, Intel Xeon).", "HSE06 levels in VASP, 4 runs (102 atoms): 201 to 255 s each on 16 vCPUs (AMD EPYC, Intel Xeon).", "r²SCAN optical spectrum in VASP, 4 runs (102 atoms): 689 to 934 s each on 16 vCPUs (AMD EPYC, Intel Xeon)."]}